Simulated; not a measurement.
{"formula": "VFeCoZn", "space_group": "F-43m", "property": "plasma frequency and Fermi velocity", "method": {"name": "r²SCAN", "program": "The DFT code and BoltzTraP2 26.3.1", "known_error": "In our tests on 28 metals, its plasma frequencies missed the measured ones by 13% in the median and were mostly too high, most of all in the magnets Fe and FeSn, at 1.7 and 2.6 times the measured."}, "notes": ["BoltzTraP2 interpolated the bands from 486 irreducible k-points. The sums over the Fermi surface are at 300 K, without spin–orbit coupling, averaged over magnetic domains. The plasma frequency is Drude's, unscreened. All electrons are taken to have one mean free path λ, which isn't calculated. Correlations that make electrons heavier are left out.", "These are the figures of the magnetic order that is given, and can change much with that order.", "The remaining notes are on the crystal's structure and ground state.", "r²SCAN puts the magnetic metals Cr, Fe and Co too low in energy beside many of their compounds, so one that has been made can seem unstable, most of all where that element is among its competing phases.", "r²SCAN can give a metal moments that are too large, or that the real one lacks, and can choose the wrong order."], "caution": "The crystal's structure or ground state is in some doubt; see the notes after the results.", "structure": {"cell": {"a": 5.751}, "sites": [["V", "4a", 0, 0, 0], ["Fe", "4c", 0.25, 0.25, 0.25], ["Co", "4d", 0.75, 0.75, 0.75], ["Zn", "4b", 0.5, 0.5, 0.5]], "relaxed_in": "r²SCAN", "starting_structure": "a calculated one from the Open Quantum Materials Database"}, "values": {"plasma_frequency_eV": 2.83, "rms_fermi_velocity_1e5_m_per_s": 3.09, "resistivity_times_mean_free_path_1e-16_ohm_m2": 20.5}, "ground_state": {"method": "r²SCAN", "program": "dft", "energy_above_hull_meV_per_atom": 110, "magnetic_order": "antiferromagnetic"}, "notes_on_the_results": {"notes": ["On their own k-mesh, these sums have 0.38 states per eV and atom at the Fermi level.", "The remaining notes are on the crystal's structure and ground state.", "In its magnetic order, a distortion strains the crystal by up to 1.7%, which is averaged out in the structure that is given."]}, "run_times": {"this_property": ["r²SCAN single point with band energies, 5 runs (8 atoms, 864 k-points, spin-polarised): from 13 s (bands at 90 k-points) to 31 s (bands at 486 k-points) on 16 vCPUs (AMD EPYC), summing to 2.1 min.", "BoltzTraP2, band interpolation and Boltzmann transport, 3 runs (8 atoms, 12 bands): from 6 s (90 irreducible k-points) to 6 s (486 irreducible k-points) on 4 vCPUs (AMD EPYC), summing to 18 s.", "Together these used 34 vCPU-minutes."]}}